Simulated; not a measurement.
{"formula": "K3ReClF6", "space_group": "P4/mbm", "property": "phonon spectrum", "method": {"name": "harmonic phonons by finite displacements in r²SCAN", "program": "Our DFT code for the forces and phonopy 4.13 for the interpolation, with our own scripts for the force constants and sums", "known_error": "In our tests of r²SCAN, 11 of 136 crystals with a measured structure had an imaginary mode, and in 7 crystals whose lowest mode was at 20i to 73i cm⁻¹, VASP's lay within 9 cm⁻¹ of it."}, "notes": ["The force constants are from frozen waves at 6 distinct wavevectors, on a superlattice that is at least 11 Å across.", "The LO–TO splitting is from Born charges and ε∞ found by perturbation theory in our DFT code with PBEsol+U, on the crystal as relaxed in PBEsol+U, with a U of 2.5 eV on Re, so the longitudinal modes and the highest frequency are less sure than the rest.", "The zone's boundary is listed only where a wave doubles the cell.", "The dispersion's lines are in the reciprocal axes of the conventional cell, and run from Γ up to the wave that doubles the primitive cell. A point with * is interpolated, which is least sure for the lowest branches, and can make a real mode imaginary. At ζ = 0 the longitudinal modes have their shift for that direction.", "A negative frequency is an imaginary one.", "The values leave out spin–orbit coupling.", "The remaining notes are on the crystal's structure and ground state.", "With spin–orbit coupling a gap in r²SCAN is usually too narrow, so it needn't be nearer the real one than the gap without.", "The magnetic orders were compared without spin–orbit coupling, which is strong on Re, and can change which is lowest.", "r²SCAN can choose the wrong magnetic order, or give one to a crystal that really has none."], "caution": "Some of these results are doubtful; see the notes after them.", "values": {"has_imaginary_modes": true, "most_imaginary_frequency_cm-1": -48, "most_imaginary_at": "M", "highest_frequency_cm-1": 609, "optical_frequencies_at_gamma_cm-1": [-38, -27, -27, 10, 10, 16, 30, 30, 47, 47, 49, 55, 63, 83, 83, 88, 88, 96, 98, 98, 99, 99, 100, 106, 139, 145, 157, 163, 165, 165, 178, 178, 182, 183, 183, 186, 195, 202, 202, 202, 205, 207, 213, 217, 217, 219, 221, 235, 235, 250, 258, 519, 519, 520, 522, 528, 528, 541, 552, 559, 559, 608, 609], "frequencies_at_zone_boundary_cm-1": {"M": [-48, -48, -18, -18, -9, -9, 26, 26, 38, 38, 51, 51, 60, 60, 64, 64, 77, 77, 89, 89, 100, 100, 100, 100, 100, 100, 116, 116, 161, 161, 172, 172, 178, 178, 178, 178, 183, 183, 184, 184, 202, 202, 203, 203, 207, 207, 219, 219, 223, 223, 239, 239, 254, 254, 520, 520, 521, 521, 528, 528, 548, 548, 575, 575, 608, 608], "A": [-47, -47, 12, 12, 13, 13, 28, 28, 42, 42, 51, 51, 62, 62, 74, 74, 93, 93, 99, 99, 106, 106, 111, 111, 122, 122, 145, 145, 161, 161, 168, 168, 168, 168, 169, 169, 172, 172, 184, 184, 204, 204, 206, 206, 206, 206, 208, 208, 214, 214, 229, 229, 268, 268, 504, 504, 543, 543, 543, 543, 550, 550, 553, 553, 607, 607], "Z": [-43, -31, -31, -19, -19, -6, 25, 25, 36, 36, 51, 51, 65, 68, 73, 73, 96, 96, 99, 102, 102, 102, 113, 113, 123, 124, 144, 145, 149, 161, 161, 161, 164, 168, 170, 172, 172, 184, 191, 195, 195, 199, 201, 204, 204, 205, 211, 211, 217, 217, 228, 228, 263, 272, 504, 504, 539, 540, 540, 541, 547, 550, 550, 581, 607, 608], "R": [-41, -41, -22, -22, -10, -10, 40, 40, 44, 44, 50, 50, 59, 59, 86, 86, 99, 99, 100, 100, 105, 105, 116, 116, 117, 117, 123, 123, 157, 157, 157, 157, 171, 171, 177, 177, 184, 184, 189, 189, 193, 193, 203, 203, 204, 204, 215, 215, 216, 216, 228, 228, 268, 268, 509, 509, 539, 539, 544, 544, 549, 549, 557, 557, 607, 607], "X": [-38, -38, 9, 9, 28, 28, 30, 30, 37, 37, 41, 41, 47, 47, 63, 63, 88, 88, 89, 89, 93, 93, 102, 102, 104, 104, 120, 120, 134, 134, 172, 172, 180, 180, 182, 182, 184, 184, 190, 190, 200, 200, 204, 204, 208, 208, 219, 219, 222, 222, 241, 241, 254, 254, 520, 520, 528, 528, 530, 530, 553, 553, 564, 564, 608, 608]}, "dispersion_cm-1": {"(ζ, 0, 0)": {"ζ = 0": [-38, -27, 0, 0, 0, 5, 10, 16, 30, 30, 37, 47, 49, 55, 55, 63, 83, 84, 88, 88, 95, 98, 99, 99, 99, 106, 120, 139, 145, 157, 163, 165, 168, 178, 179, 182, 183, 183, 186, 195, 202, 202, 205, 207, 207, 213, 217, 219, 221, 225, 235, 244, 250, 258, 519, 519, 522, 528, 528, 541, 552, 554, 559, 567, 608, 609], "ζ = 1/4*": [-40, -25, -20, 13, 17, 18, 26, 27, 29, 38, 38, 45, 48, 53, 60, 60, 83, 88, 88, 89, 96, 97, 97, 99, 105, 105, 120, 133, 136, 143, 165, 176, 177, 180, 181, 181, 181, 182, 185, 195, 199, 200, 205, 206, 207, 211, 219, 219, 221, 224, 237, 244, 251, 257, 520, 521, 522, 528, 528, 538, 552, 554, 561, 566, 608, 609], "ζ = 1/3*": [-40, -31, -16, 16, 19, 22, 30, 30, 32, 39, 39, 41, 48, 50, 60, 62, 84, 88, 90, 91, 95, 95, 97, 100, 104, 106, 119, 128, 133, 139, 167, 175, 179, 181, 181, 183, 183, 184, 185, 193, 198, 201, 204, 205, 207, 210, 219, 219, 222, 223, 238, 243, 252, 256, 520, 521, 525, 528, 528, 536, 552, 554, 562, 566, 608, 609], "ζ = 1/2": [-38, -38, 9, 9, 28, 28, 30, 30, 37, 37, 41, 41, 47, 47, 63, 63, 88, 88, 89, 89, 93, 93, 102, 102, 104, 104, 120, 120, 134, 134, 172, 172, 180, 180, 182, 182, 184, 184, 190, 190, 200, 200, 204, 204, 208, 208, 219, 219, 222, 222, 241, 241, 254, 254, 520, 520, 528, 528, 530, 530, 553, 553, 564, 564, 608, 608]}, "(ζ, ζ, 0)": {"ζ = 0": [-38, -27, 0, 0, 0, 5, 10, 16, 30, 30, 37, 47, 49, 55, 55, 63, 83, 84, 88, 88, 95, 98, 99, 99, 99, 106, 120, 139, 145, 157, 163, 165, 168, 178, 179, 182, 183, 183, 186, 195, 202, 202, 205, 207, 207, 213, 217, 219, 221, 225, 235, 244, 250, 258, 519, 519, 522, 528, 528, 541, 552, 554, 559, 567, 608, 609], "ζ = 1/4*": [-44, -37, -18, 8, 18, 20, 22, 33, 34, 37, 41, 44, 52, 53, 60, 64, 80, 88, 89, 91, 93, 95, 99, 100, 104, 111, 113, 123, 135, 155, 167, 172, 177, 180, 181, 182, 183, 185, 186, 194, 200, 200, 203, 205, 207, 210, 219, 220, 221, 223, 238, 243, 252, 256, 520, 520, 521, 528, 528, 533, 551, 552, 566, 570, 608, 609], "ζ = 1/2": [-48, -48, -18, -18, -9, -9, 26, 26, 38, 38, 51, 51, 60, 60, 64, 64, 77, 77, 89, 89, 100, 100, 100, 100, 100, 100, 116, 116, 161, 161, 172, 172, 178, 178, 178, 178, 183, 183, 184, 184, 202, 202, 203, 203, 207, 207, 219, 219, 223, 223, 239, 239, 254, 254, 520, 520, 521, 521, 528, 528, 548, 548, 575, 575, 608, 608]}, "(0, 0, ζ)": {"ζ = 0": [-38, -27, -27, 0, 0, 0, 10, 10, 16, 30, 30, 47, 47, 49, 55, 65, 83, 83, 88, 88, 95, 98, 98, 99, 99, 99, 139, 142, 145, 157, 163, 165, 165, 178, 178, 182, 183, 183, 186, 195, 202, 202, 202, 207, 209, 217, 217, 219, 221, 222, 235, 235, 258, 261, 519, 519, 519, 528, 528, 541, 552, 559, 559, 573, 608, 609], "ζ = 1/4*": [-41, -26, -26, -20, -20, 10, 16, 16, 36, 36, 47, 48, 48, 60, 76, 76, 95, 96, 97, 97, 97, 97, 98, 105, 105, 108, 131, 138, 145, 161, 162, 162, 162, 176, 176, 179, 183, 189, 190, 190, 196, 201, 202, 202, 210, 212, 213, 214, 214, 223, 232, 232, 262, 267, 510, 510, 529, 535, 535, 540, 551, 555, 555, 577, 608, 608], "ζ = 1/2": [-43, -31, -31, -19, -19, -6, 25, 25, 36, 36, 51, 51, 65, 68, 73, 73, 96, 96, 99, 102, 102, 102, 113, 113, 123, 124, 144, 145, 149, 161, 161, 161, 164, 168, 170, 172, 172, 184, 191, 195, 195, 199, 201, 204, 204, 205, 211, 211, 217, 217, 228, 228, 263, 272, 504, 504, 539, 540, 540, 541, 547, 550, 550, 581, 607, 608]}}, "density_of_states": {"bin_width_cm-1": 40, "percent_of_modes": [8, 9, 16, 6, 17, 16, 3, 0, 0, 0, 0, 0, 3, 11, 2, 3], "percent_imaginary": 6.2}, "mean_frequency_cm-1": null, "zero_point_energy_meV_per_atom": null, "vibrational_entropy_J_per_K_mol_atoms": null, "isochoric_heat_capacity_J_per_K_mol_atoms": null}, "structure": {"cell": {"a": 8.187, "c": 5.991}, "sites": [["K", "2a", 0, 0, 0], ["K", "4h", 0.178, 0.678, 0.5], ["Re", "2d", 0, 0.5, 0], ["Cl", "2b", 0, 0, 0.5], ["F", "4g", 0.1693, 0.6693, 0], ["F", "8k", 0.3859, 0.8859, 0.2427]], "relaxed_in": "r²SCAN", "starting_structure": "a calculated one from the Materials Project"}, "ground_state": {"method": "r²SCAN", "program": "our DFT code", "energy_above_hull_meV_per_atom": 22, "magnetic_order": "ferromagnetic", "kind_of_order_is_decided_in_this_method": false}, "notes_on_the_results": {"notes": ["There are imaginary modes at 6 of the 6 wavevectors that were calculated. The lowest calculated mode is 48i cm⁻¹ at M. It has 67% of its kinetic energy on F and 31% on K, and moves the atoms mostly perpendicular to c. So the crystal would distort at 0 K, unless zero-point motion prevents it. Heat can make such a structure stable, which harmonic phonons can't show.", "The optical frequencies at Γ are without the shift of the longitudinal modes, which takes none above the highest.", "The sums over the modes don't count as values, since they need every mode to be real. With every imaginary mode, which is 6.2% of all, taken as a real one of the same size, the sums over the zone give a mean frequency of 207 cm⁻¹, a zero-point energy of 38.5 meV per atom, and at 298 K an entropy of 36.7 and a heat capacity of 22.2 J/(K·mol of atoms). The lowest gap in the spectrum runs from 272 to 504 cm⁻¹.", "The forces are those of its calculated ferromagnetic order at 0 K.", "The remaining notes are on the crystal's structure and ground state.", "The magnetic order is undecided, since the lowest states are too close to rank with confidence.", "The gap depends on the order: in r²SCAN and on the same k-points, another state, with opposed spins and no net moment, has a gap that is 0.06 eV wider.", "Without a U, the gap in r²SCAN of a compound with moments on an open d shell can be several times too narrow."]}, "run_times": {"this_property": ["Our DFT code, r²SCAN single point (22 atoms, 64 k-points, spin-polarised): 41 s on 4 vCPUs (AMD EPYC).", "Our DFT code, r²SCAN single point, 52 runs (spin-polarised): from 22 s (22 atoms, 64 k-points) to 80 s (44 atoms, 32 k-points) on 16 vCPUs (AMD EPYC), summing to 43 min.", "Our DFT code, PBEsol+U single point (22 atoms, 24 k-points, spin-polarised): 12 s on 4 vCPUs (AMD EPYC).", "Our DFT code, PBEsol+U single point (22 atoms, 175 k-points, spin-polarised): 11 s on 16 vCPUs (AMD EPYC).", "Our DFT code, PBEsol+U relaxation (22 atoms, 24 k-points, spin-polarised, 4 steps): 21 s on 4 vCPUs (AMD EPYC).", "Our DFT code, PBEsol+U single point with band energies, 2 runs (22 atoms, 175 k-points, spin-polarised): 20 s (bands at 36 k-points) and 32 s (bands at 59 k-points) on 16 vCPUs.", "Our DFT code, PBEsol+U DFPT permittivity and Born charges with their ground state (22 atoms, 24 k-points, further k-points of its own for the field's response, spin-polarised): 32 s on 16 vCPUs (AMD EPYC).", "phonopy, phonon spectrum and thermal properties from given force constants (22 atoms): 4 s on 4 vCPUs (AMD EPYC).", "phonopy, phonon density of states from given force constants (22 atoms): 3 s on 4 vCPUs (AMD EPYC).", "phonopy, phonon dispersion from given force constants (22 atoms): 2 s on 4 vCPUs (AMD EPYC).", "Together these used 12 vCPU-hours."]}}